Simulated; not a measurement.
{"formula": "Fr2(NH3)H2", "space_group": "Cm", "property": "electric field gradients and quadrupole couplings", "method": {"name": "r²SCAN", "program": "dft", "known_error": "In our tests on 74 crystals, 83 quadrupole couplings of various elements lay typically 10% from the measured ones, and within 25% four times in five, though small ones can be far off."}, "notes": ["The gradients are for atoms at rest. Vzz is the tensor's principal value of largest size. A coupling is the size of eQVzz/h, for the isotope's tabulated quadrupole moment Q (Stone, IAEA, INDC(NDS)-0833, 2021). A site's number counts its element's sites in the structure's order.", "We haven't compared a gradient at Fr1 and Fr2 with measurement, so the known error doesn't cover it.", "Our tests had no ²H, and no ¹⁴N in a molecule. Where water or a CH₃, NH₃ or NH₄ group turns, a measured coupling is an average, and can be far smaller.", "The values leave out spin–orbit coupling.", "The remaining notes are on the crystal's structure and ground state.", "Nearly all the compounds of Fr from which the hull is built are copies of like elements' compounds, so a missing competing phase is likelier than usual.", "The gap in r²SCAN is typically 20 to 30% too narrow, by our tests."], "caution": "Some of these results are doubtful; see the notes after them.", "structure": {"cell": {"a": 10.75, "b": 4.58, "c": 7.195, "beta": 96.51}, "sites": [["Fr", "2a", 0, 0, 0], ["Fr", "2a", 0.2978, 0, 0.4044], ["N", "2a", 0.5608, 0, 0.6943], ["H", "2a", 0.0119, 0, 0.449], ["H", "2a", 0.6382, 0, 0.7911], ["H", "2a", 0.7187, 0, 0.081], ["H", "4b", 0.0611, 0.3185, 0.6098]], "relaxed_in": "r²SCAN", "starting_structure": "a guess, made by putting other elements into another crystal's structure, with its cell estimated from like compounds, by learned potentials and a fit to DFT's volumes"}, "values": {"sites": {"Fr1": {"Vzz_1e21_V_per_m2": -8.05, "asymmetry": 0.75}, "Fr2": {"Vzz_1e21_V_per_m2": 20.1, "asymmetry": 0.91}, "N": {"Vzz_1e21_V_per_m2": -6.93, "asymmetry": 0.1, "Vzz_axis": "at 73° to the line to its nearest atom, an H", "isotope": "14N", "quadrupole_coupling_size_MHz": 3.43, "highest_NQR_line_MHz": 2.65}, "H1": {"Vzz_1e21_V_per_m2": -0.023, "asymmetry": 0.64, "isotope": "2H", "quadrupole_coupling_size_MHz": 0.0016, "highest_NQR_line_MHz": 0.0014}, "H2": {"Vzz_1e21_V_per_m2": 3.34, "asymmetry": 0.14, "isotope": "2H", "quadrupole_coupling_size_MHz": 0.231, "highest_NQR_line_MHz": 0.181}, "H3": {"Vzz_1e21_V_per_m2": 0.032, "asymmetry": 0.33, "isotope": "2H", "quadrupole_coupling_size_MHz": 0.0022, "highest_NQR_line_MHz": 0.0019}, "H4": {"Vzz_1e21_V_per_m2": 3.01, "asymmetry": 0.15, "isotope": "2H", "quadrupole_coupling_size_MHz": 0.208, "highest_NQR_line_MHz": 0.164}}}, "ground_state": {"method": "r²SCAN", "program": "dft", "energy_above_hull_meV_per_atom": 15, "magnetic_order": "none"}, "notes_on_the_results": {"notes": ["By Löwdin's projections, N's p orbital along the axis of Vzz holds 1.81 electrons, and the two across it 1.33 each on average. These counts move charge from anions to cations, so they compare only between sites with like neighbours, and to about 0.03 electron. In our tests such counts followed large changes of a gradient, but not always those of about 10%.", "Where the asymmetry is near 1, Vzz's sign and axis say little."]}, "run_times": {"this_property": ["r²SCAN single point with electric field gradients (8 atoms, 240 k-points): 20 s on 4 vCPUs (Intel Xeon).", "r²SCAN single point (8 atoms, 240 k-points): 25 s on 4 vCPUs (Intel Xeon).", "Together these used 3.0 vCPU-minutes."]}}